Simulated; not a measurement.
{"formula": "MgNiPtGa", "space_group": "I-4m2", "property": "plasma frequency and Fermi velocity", "method": {"name": "r²SCAN", "program": "The DFT code and BoltzTraP2 26.3.1", "known_error": "In our tests on 28 metals, its plasma frequencies missed the measured ones by 13% in the median and were mostly too high, most of all in the magnets Fe and FeSn, at 1.7 and 2.6 times the measured."}, "notes": ["BoltzTraP2 interpolated the bands from 330 irreducible k-points. The sums over the Fermi surface are at 300 K, without spin–orbit coupling. The plasma frequency is Drude's, unscreened. All electrons are taken to have one mean free path λ, which isn't calculated. Correlations that make electrons heavier are left out."], "values": {"plasma_frequency_eV": 6.41, "rms_fermi_velocity_1e5_m_per_s": 8.74, "resistivity_times_mean_free_path_1e-16_ohm_m2": 11.3, "lowest_plasma_frequency_eV": 5.09, "highest_plasma_frequency_eV": 8.45, "resistivity_times_mean_free_path_along_best_axis_1e-16_ohm_m2": 6.67, "resistivity_times_mean_free_path_along_worst_axis_1e-16_ohm_m2": 17.4}, "structure": {"cell": {"a": 3.967, "c": 7.033}, "sites": [["Mg", "2a", 0, 0, 0], ["Ni", "2c", 0, 0.5, 0.25], ["Pt", "2d", 0, 0.5, 0.75], ["Ga", "2b", 0, 0, 0.5]], "relaxed_in": "r²SCAN", "starting_structure": "a calculated one from the Alexandria database"}, "ground_state": {"method": "r²SCAN", "program": "dft", "energy_above_hull_meV_per_atom": 91, "magnetic_order": "none"}, "notes_on_the_results": {"notes": ["The plasma frequency is 5.09 eV in the ab plane and 8.45 along c, with a root mean square of 6.41. On their own k-mesh, these sums have 0.28 states per eV and atom at the Fermi level.", "The resistivity times λ is 17.4 × 10⁻¹⁶ Ω m² in the ab plane and 6.67 along c, with a harmonic mean of 11.3."]}, "run_times": {"this_property": ["r²SCAN single point with band energies, 3 runs (4 atoms, 800 k-points): from 9 s (bands at 163 k-points) to 17 s (bands at 320 k-points) on 4 vCPUs (AMD EPYC), summing to 39 s.", "BoltzTraP2, band interpolation and Boltzmann transport, 2 runs (4 atoms, 4 bands): 8 s (330 irreducible k-points) and 9 s (163 irreducible k-points) on 4 vCPUs (AMD EPYC).", "Together these used 3.7 vCPU-minutes."]}}